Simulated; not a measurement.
{"film": "amorphous Ga–Zn oxide (Ga:Zn = 1:5)", "defect": "one added H", "method": "Plane-wave PAW DFT in VASP 6.6.1, with the potentials In_d, Ga_d_GW, Zn, O and H, at 450 eV, in a periodic amorphous cell of about 72 metal atoms, made self-consistent at the one k-point (¼, ¼, ¼). Each run begins with a rough one in PBEsol, which in a charged cell gives a BRMIX warning, as it starts from neutral atoms. Every run is a single point at a structure that r²SCAN relaxed in our DFT code, in a cell that a learned potential had quenched. A defect's structure is a minimum from a search about one site. It needn't be the lowest there, nor its charge the stable one. The cell has one defect for about 100 O, and a uniform background cancels any charge. Its O are matched to the perfect film's by the least movement, which also names any vacant site, and a distance from the defect is from the nearest of that site and its H. r²SCAN and LAK are meta-GGAs, and HSE06 is a screened hybrid. A shift is a core electron's binding energy, as XPS sees it, less its element's mean in the perfect cell. An initial-state shift has no hole, and is that of the depth of r²SCAN's 1s level, for the metals too. A shift with the hole comes from the cost in total energy of taking an electron from one atom's O 1s, In 3d, Ga 2p or Zn 2p shell and out of the cell, while the valence electrons relax, without spin, and the atoms and the other core electrons are held. That cost less the 1s level's depth is set against its mean over eight O, or two atoms of that metal, drawn at random from the perfect cell, and the difference is added to the initial-state shift. A defect's cell is aligned with the perfect one on the levels of the half of the atoms that lie furthest from the defect. The atoms described are any hydroxyl's O, the nearest metal to any H on metal and, where electrons are trapped, the nearby metal or pair of metals whose spheres gain most s electrons in r²SCAN. Beside an H, those must also match the metals that hold the electrons in our DFT code. If that leaves no O or no metal, the most changed one is added, which is that within 4 Å whose 1s level the defect moves most, up or down. In, Ga and Zn count as bonded to O within 2.65, 2.35 and 2.5 Å, and to H within 2.45, 2.2 and 2.25, and H to O within 1.3.", "film's_making": "The film is modelled by 7 cubic, periodic and stoichiometric cells of 150 atoms, with no surface and no hydrogen of their own. A learned potential cooled each from a melt, at 30 K/ps from 1,900 to 700 K, at no pressure. Most compositions were cooled more slowly, but those like this one then tend to crystallise. 1 more of this film's cells was dropped for beginning to crystallise. r²SCAN relaxed the cells to zero pressure, though a cube keeps a shear stress of about 1 GPa, and aged them: it put a vacancy (neutral, and +2) or a proton at each O, or a hydride beside each metal atom, relaxed, undid that and relaxed again, and kept any form that was over 0.04 eV lower with no O–O or metal–metal bond. A wider search can still find lower ones. A sputtered or ALD film isn't made so, and its structure may differ.", "known_errors": "An initial-state shift can have the wrong sign beside a defect: in our first 450 or so defects, r²SCAN's hole added 0.4 to 1.0 eV at a hydroxyl, and took 0.3 to 1.0 eV from a metal with trapped electrons, 0.2 ± 0.1 from a hydride's metal and 0.1 ± 0.2 from an O beside a vacancy. Beside a charged defect that was alone, with no free carriers, the shifts would be roughly 0.2 eV higher for each positive charge and lower for each negative one, which can be 100% of them, and that isn't added. The few drawn atoms leave the zero of the shifts with a hole unsure by about 0.04 eV, or 8% of a shift of 0.5 eV. In five defects' cells, a cutoff of 600 eV or four k-points moved r²SCAN's shifts by at most 0.01 eV, or 2% of their mean size. Between gases, such shifts were within about 5% of those of PySCF with all electrons, though each metal had only two or three gases. No larger cell was tried, and no second code has repeated a film.", "lab_check": "Against hydroxyls' measured O 1s shifts in eight crystalline hydroxides and oxyhydroxides, r²SCAN's were 14% (0.16 eV) off on average, mostly too small, which passes our bar of 25%. LAK's and HSE06's were 12% off. In amorphous InGaZnO₄, ZnGa₂O₄ and ZnAl₂O₄, seven separations of O 1s from a metal's line, less the same in that metal's own oxide, were 92% (0.23 eV) off in r²SCAN, which misses that bar, though the sources themselves scatter by 0.1 to 0.3 eV. The shifts of metal–metal bonds in GaSe and InSe had the right sign and were 33% too small, but are too few for a test. No shift at a vacancy or a hydride was checked.", "series": "XPS shifts: added H atoms in amorphous Ga–Zn oxide (Ga:Zn = 1:5)", "cell": {"name": "cell 2, site 108", "atoms_with_no_defect": "Ga12 Zn60 O78", "side_Å": 12.43, "film's_density_g/cm³": 5.27}, "charge": "+1", "hydrogen_is": "a hydroxyl", "atoms_within_4_Å_of_the_defect_or_described_below,_by_their_numbers_in_this_cell,_xyz_in_Å": "H 150: 0.00 0.00 0.00; O 100: -0.83 -0.39 -0.31; Zn 63: -1.01 -1.99 0.85; Zn 28: -2.42 0.96 -0.12; Zn 48: -0.77 -0.95 -2.33; O 108: 2.57 -0.67 0.06; O 88: -1.23 2.55 0.40; O 77: 1.17 -1.50 -2.28; Zn 43: 2.30 0.17 -1.87; O 109: 0.79 -2.70 0.96; Ga 11: 0.36 2.61 1.45; O 94: 0.26 1.36 2.73; Zn 16: 1.84 -2.42 -0.69; Zn 20: 2.17 -1.76 2.02; O 128: 1.78 2.94 0.35; O 123: -1.76 -1.69 2.58; O 83: -2.87 0.76 -1.98; O 73: -0.55 0.43 -3.70; Zn 37: -1.34 3.28 -1.31; O 149: 2.32 2.07 -2.29; O 122: -3.66 0.76 1.30; O 80: -2.29 -2.09 -2.52", "atoms": [{"line": "O 1s of atom 100", "is": "a hydroxyl's O", "neighbours_(and_how_many_O_each_metal_has)": "Zn at 1.99 Å (4 O), Zn at 2.09 Å (4 O), Zn at 2.10 Å (4 O); H at 0.968 Å", "from_the_defect_Å": 0.97, "in_the_perfect_film": "Zn at 1.87 Å (4 O), Zn at 1.91 Å (4 O), Zn at 1.93 Å (4 O)", "moved_from_there_Å": 0.09, "initial-state_shift_in_r²SCAN_eV": 1.23, "of_which_the_change_from_the_perfect_film_eV": 2.17, "shift_with_the_hole_eV": {"r²SCAN": 2.06, "LAK": 2.2, "HSE06": 2.1}}, {"line": "Zn 2p of atom 48", "is": "the most changed metal within 4 Å", "neighbours": "O at 1.90, 1.96, 2.01 and 2.10 Å; nearest metal Ga at 2.95 Å", "from_the_defect_Å": 2.63, "in_the_perfect_film": "O at 1.93, 1.96, 1.98 and 2.05 Å; nearest metal Ga at 2.96 Å", "moved_from_there_Å": 0.12, "initial-state_shift_in_r²SCAN_eV": -0.06, "of_which_the_change_from_the_perfect_film_eV": 0.6, "shift_with_the_hole_eV": {"r²SCAN": 0.07, "LAK": 0.1, "HSE06": 0.04}}], "other_atoms_within_4_Å": {"columns": "the atom (and its neighbours), its distance from the defect in Å, its initial-state shift in r²SCAN, and the change in that from the perfect film, in eV", "rows": ["Zn 63 (4 O) 2.39 -0.04 0.49", "Zn 28 (4 O) 2.60 0.14 0.53", "O 108 (Zn4) 2.65 0.42 0.14", "O 88 (GaZn3) 2.86 0.77 0.22", "O 77 (GaZn3) 2.97 0.76 0.21", "Zn 43 (4 O) 2.97 0.35 0.12", "O 109 (Zn4) 2.97 0.41 0.24", "Ga 11 (4 O) 3.00 0.35 0.10", "O 94 (GaZn2) 3.06 -0.04 0.11", "Zn 16 (4 O) 3.12 0.16 0.14", "Zn 20 (4 O) 3.44 0.40 0.17", "O 128 (Ga2Zn) 3.46 0.29 0.07", "O 123 (Zn4) 3.55 -0.25 0.04", "O 83 (GaZn2) 3.56 -0.28 0.29", "O 73 (GaZn2) 3.77 -0.20 0.17", "Zn 37 (3 O) 3.78 1.27 0.02", "O 149 (GaZn2) 3.86 -0.32 0.03", "O 122 (Zn4) 3.96 -0.01 0.13", "O 80 (GaZn2) 4.00 -0.41 0.21"]}, "initial-state_shifts_in_r²SCAN_of_the_cell's_77_O_other_than_a_hydroxyl's": {"mean_change_from_the_perfect_film_of_the_12_within_4_Å_eV": 0.16, "greatest_eV": {"here": 0.77, "at_the_same_sites_in_the_perfect_film": 0.72}, "number_over_+0.8_eV": {"here": 0, "at_the_same_sites_in_the_perfect_film": 0}}, "rough_addition_to_the_shifts_beside_the_defect_if_it_were_alone,_with_no_background_or_free_carriers,_as_a_point_charge_in_the_film's_calculated_static_permittivity_eV": 0.24, "mean_seconds_for_one_hole_on_16_vCPUs,_with_the_last_two_starting_from_r²SCAN's_orbitals": {"the start in PBEsol": 234, "r²SCAN": 276, "LAK": 312, "HSE06": 2353}, "run_times": ["r²SCAN ground state, with core levels and field gradients, in VASP, 2 runs (150 to 151 atoms): 541 to 637 s each on 16 vCPUs (AMD EPYC).", "single points with a core hole in r²SCAN, then LAK, then HSE06, in VASP, 2 runs (151 atoms): 3,150 to 3,204 s each on 16 vCPUs (AMD EPYC).", "LAK ground state, with core levels and field gradients, in VASP (151 atoms): 454 s on 16 vCPUs (AMD EPYC).", "HSE06 ground state, with core levels and field gradients, in VASP (151 atoms): 2,251 s on 16 vCPUs (Intel Xeon)."]}